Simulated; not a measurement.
{"formula": "CaPdZn", "space_group": "P-62m", "property": "plasma frequency and Fermi velocity", "method": {"name": "r²SCAN", "program": "The DFT code and BoltzTraP2 26.3.1", "known_error": "In our tests on 28 metals, its plasma frequencies missed the measured ones by 13% in the median and were mostly too high, most of all in the magnets Fe and FeSn, at 1.7 and 2.6 times the measured."}, "notes": ["BoltzTraP2 interpolated the bands from 252 irreducible k-points. The sums over the Fermi surface are at 300 K, without spin–orbit coupling. The plasma frequency is Drude's, unscreened. All electrons are taken to have one mean free path λ, which isn't calculated. Correlations that make electrons heavier are left out."], "caution": "The crystal's structure or ground state is in some doubt; see the notes after the results.", "values": {"plasma_frequency_eV": 4.54, "rms_fermi_velocity_1e5_m_per_s": 6.88, "resistivity_times_mean_free_path_1e-16_ohm_m2": 17.3, "lowest_plasma_frequency_eV": 4.45, "highest_plasma_frequency_eV": 4.59, "resistivity_times_mean_free_path_along_best_axis_1e-16_ohm_m2": 16.9, "resistivity_times_mean_free_path_along_worst_axis_1e-16_ohm_m2": 17.5}, "structure": {"cell": {"a": 7.084, "c": 4.102}, "sites": [["Ca", "3f", 0.4132, 0, 0], ["Pd", "1a", 0, 0, 0], ["Pd", "2d", "1/3", "2/3", 0.5], ["Zn", "3g", 0.7596, 0, 0.5]], "relaxed_in": "r²SCAN", "starting_structure": "a calculated one from the Open Quantum Materials Database"}, "ground_state": {"method": "r²SCAN", "program": "dft", "energy_above_hull_meV_per_atom": 36, "magnetic_order": "none"}, "notes_on_the_results": {"notes": ["The plasma frequency is 4.59 eV in the ab plane and 4.45 along c, with a root mean square of 4.54. On their own k-mesh, these sums have 0.33 states per eV and atom at the Fermi level.", "The resistivity times λ is 17.5 × 10⁻¹⁶ Ω m² in the ab plane and 16.9 along c, with a harmonic mean of 17.3.", "The remaining notes are on the crystal's structure and ground state.", "The crystal lies 36 meV per atom above another structure of this formula, one from the Materials Project in space group Pnma."]}, "run_times": {"this_property": ["r²SCAN single point with band energies (9 atoms, 360 k-points, bands at 48 k-points): 21 s on 4 vCPUs (Intel Xeon).", "r²SCAN single point with band energies, 4 runs (9 atoms, 360 k-points): from 12 s (bands at 252 k-points) to 20 s (bands at 320 k-points) on 16 vCPUs, summing to 64 s.", "BoltzTraP2, band interpolation and Boltzmann transport, 3 runs (9 atoms, 5 bands): from 12 s (48 irreducible k-points) to 14 s (126 irreducible k-points) on 4 vCPUs (AMD EPYC), summing to 38 s.", "Together these used 21 vCPU-minutes."]}}